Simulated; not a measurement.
{"formula": "Lu2NS", "space_group": "P6_3/mmc", "property": "electric field gradients and quadrupole couplings", "method": {"name": "r²SCAN", "program": "dft", "known_error": "In our tests on 74 crystals, 83 quadrupole couplings of various elements lay typically 10% from the measured ones, and within 25% four times in five, though small ones can be far off."}, "notes": ["The gradients are for atoms at rest. Vzz is the tensor's principal value of largest size. A coupling is the size of eQVzz/h, for the isotope's tabulated quadrupole moment Q (Stone, IAEA, INDC(NDS)-0833, 2021).", "Spin–orbit coupling is left out, which can move the gradients at and beside Lu. In our tests it moved some heavy elements' by next to nothing, and Bi's in Bi₂Se₃ by over half."], "caution": "Some of these results are doubtful; see the notes after them.", "values": {"sites": {"Lu": {"Vzz_1e21_V_per_m2": -0.44, "asymmetry": 0.0, "isotope": "175Lu", "quadrupole_coupling_size_MHz": 37.3, "highest_NQR_line_MHz": 7.99}, "N": {"Vzz_1e21_V_per_m2": 0.13, "asymmetry": 0.0, "Vzz_axis": "along c", "isotope": "14N", "quadrupole_coupling_size_MHz": 0.066, "highest_NQR_line_MHz": 0.049}, "S": {"Vzz_1e21_V_per_m2": 3.32, "asymmetry": 0.0, "isotope": "33S", "quadrupole_coupling_size_MHz": 5.56, "highest_NQR_line_MHz": 2.78}}}, "structure": {"cell": {"a": 3.496, "c": 12.272}, "sites": [["Lu", "4f", "1/3", "2/3", 0.6024], ["N", "2a", 0, 0, 0], ["S", "2c", "1/3", "2/3", 0.25]], "relaxed_in": "r²SCAN", "starting_structure": "a calculated one from the Open Quantum Materials Database"}, "ground_state": {"method": "r²SCAN", "program": "dft", "energy_above_hull_meV_per_atom": 16, "magnetic_order": "none"}, "notes_on_the_results": {"notes": ["By Löwdin's projections, N's p orbital along the axis of Vzz holds 1.40 electrons, and the two across it 1.40 each on average. These counts move charge from anions to cations, so they compare only between sites with like neighbours, and to about 0.03 electron. In our tests an imbalance of under 0.2 electron followed the gradient poorly.", "At Lu and S, a coarser mesh of k-points may change the gradient by up to a quarter, or by 0.04 × 10²¹ V/m² where it is small."]}, "run_times": {"this_property": ["r²SCAN single point with electric field gradients (8 atoms, 3,703 k-points): 17 s on 16 vCPUs (Intel Xeon).", "r²SCAN single point with electric field gradients (8 atoms, 1,944 k-points): 18 s on 4 vCPUs (AMD EPYC).", "r²SCAN single point (8 atoms, 784 k-points): 13 s on 4 vCPUs (AMD EPYC).", "Together these used 6.6 vCPU-minutes."]}}